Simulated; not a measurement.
{"formula": "Mg3In2Se6", "space_group": "R3", "property": "orbital make-up of the electronic states", "method": {"name": "r²SCAN+rVV10, with Löwdin's projections of the states", "program": "our DFT code", "known_error": "In our tests on 61 crystals, our DFT code and VASP agreed within 0.05 eV on a centre and 1 point on a share nine times in ten, but another choice of orbitals often changes a share by 10 to 60% of itself, and typically moves a centre by 0.1 eV, or by 0.3 for an early metal's d and 0.7 for a metal's p."}, "notes": ["Our DFT code projects the states on free atoms' orbitals, made orthogonal by Löwdin's method, and our own script averages over energy, so counts and shares are approximate.", "A shell's centre is the mean energy of the middle 80% of its filled states, over all its element's atoms, and its marks are the means around their 10% and 90% points. Its count includes its share of the bonds, so a formally empty shell has one too.", "Energies are from the valence-band top, and states are counted down to −17 eV. A shell may have gaps between its marks, so its centre is a mean and needn't be a level. Weight in a distant band can pull a mark far out, and the centre too.", "The shares of the highest filled and the lowest empty state are means over any states that are degenerate with them. Those within 0.3 eV can differ, since a flatter band nearby can outweigh that state.", "The rest of the states lies in shells that aren't named, such as most elements' outer s, or in no orbital, as between the atoms. Most metals' empty p shells aren't projected on, so their neighbours' counts and shares take in part of that weight.", "These states are calculated without spin–orbit coupling, which would split In 5p and Se 4p.", "The remaining notes are on the crystal's structure and ground state.", "The gap in r²SCAN+rVV10 is typically 20 to 30% too narrow, by our tests."], "structure": {"cell": {"a": 7.226, "c": 20.198}, "sites": [["Mg", "9b", 0.0021, 0.3171, 0], ["In", "3a", 0, 0, 0.1636], ["In", "3a", 0, 0, 0.4993], ["Se", "3a", 0, 0, 0.2941], ["Se", "3a", 0, 0, 0.6287], ["Se", "3a", 0, 0, 0.9525], ["Se", "9b", 0.0223, 0.3542, 0.4614]], "relaxed_in": "r²SCAN+rVV10", "starting_structure": "a calculated one, made by putting other elements into a structure from the Materials Project or the Crystallography Open Database and relaxing it with the learned potential PET-OMat"}, "values": {"filled_shells": {"In 5s": {"electrons_per_atom": 1.0, "centre_eV": -5.97, "lower_mark_eV": -12.6, "upper_mark_eV": -4.2}, "In 5p": {"electrons_per_atom": 1.6, "centre_eV": null, "lower_mark_eV": null, "upper_mark_eV": -1.6}, "Se 4p": {"electrons_per_atom": 5.0, "centre_eV": -2.0, "lower_mark_eV": -4.0, "upper_mark_eV": -0.7}}, "shares_within_0.3_eV_of_the_valence_band_top_percent": {"Se 4p": 95, "the rest": 4}, "shares_within_0.3_eV_of_the_conduction_band_bottom_percent": {"In 5s": 40, "Se 4p": 37, "In 5p": 2, "the rest": 21}, "shares_of_the_highest_filled_state_percent": {"Se 4p": 96, "the rest": 3}, "shares_of_the_lowest_empty_state_percent": {"In 5s": 41, "Se 4p": 33, "In 5p": 1, "the rest": 25}}, "ground_state": {"method": "r²SCAN+rVV10", "program": "our DFT code", "energy_above_hull_meV_per_atom": 39, "magnetic_order": "none"}, "notes_on_the_results": {"notes": ["Part of In 5p lies far down, among the s bands, which pull its lower mark down to −12.3 eV, and can pull its centre too, which comes out at −5.14 eV, so neither is given as a value."]}, "run_times": {"this_property": ["Our DFT code, r²SCAN+rVV10 single point with density of states (11 atoms, 5×5×5 k-mesh, 10×10×10 k-mesh for the density of states): 59 s on 16 vCPUs (AMD EPYC)."]}}